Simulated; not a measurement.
{"formula": "Ti4C2S", "space_group": "Cmcm", "property": "optical response and colour of a metal", "method": {"name": "r²SCAN", "program": "dft", "known_error": "In our tests on 21 metals, its reflectance near 633 nm missed the measured one by 4 percentage points in the median, but by 19 to 28 in copper, TiN and AuAl₂, and in an earlier test by 38 in VN."}, "notes": ["The spectrum is that of independent particles, without local fields or spin–orbit coupling. The free electrons' damping isn't calculated, but taken as 0.1 eV. The transitions between bands are smeared by 0.1 eV, and their lifetimes, which would smooth peaks and dips, are left out.", "A reflectance is a flat surface's at normal incidence, and the colour is that of its mirror reflection in daylight. They and ε are means over polarisations. The film is free-standing and has that mean ε, and the sunlight is AM1.5G. The sphere is far smaller than the wavelength, and a value for a range is a mean over photon energy.", "The lowest plasmon is taken as the first energy at which ε₁ rises through zero with an ε₂ under 2, or under 5 if that zero is sharp. The strongest peak of energy loss can lie far higher. Over 8 eV ε₁ often grazes zero, so the plasmon can be many eV wide, and another zero could have counted. Its energy hasn't been tested against measurement."], "values": {"unscreened_plasma_energy_of_free_electrons_eV": 2.74, "least_unscreened_plasma_energy_over_polarisations_eV": 2.23, "polarisation_of_plasmon_and_onset": "along a", "lowest_plasmon_eV": 21.1, "interband_onset_eV": null, "reflectance_percent": {"450 nm": 44, "550 nm": 48, "633 nm": 52, "650 nm": 53}, "permittivity_at_633_nm": {"ε1": -0.23, "ε2": 18}, "interband_ε2": {"0.5 eV": 64, "0.75 eV": 54, "1 eV": 38, "1.25 eV": 28, "1.5 eV": 22, "2 eV": 17, "3 eV": 12, "5 eV": 9.5}, "plasmonic_quality_−ε1/ε2_at_633_nm": 0.01, "colour_CIELAB": {"L*": 75, "a*": 2, "b*": 4, "C*": 5}, "sunlight_absorbed_by_an_opaque_piece_percent": 45, "daylight_through_a_10_nm_film_percent": 29, "width_of_hyperbolic_range_eV": 0.0, "absorption_of_a_small_sphere_in_water_um2_per_um3": {"400 to 700 nm": 16, "700 to 1350 nm": 5.6}, "mean_interband_ε2_from_800_to_2500_nm": 40}, "structure": {"cell": {"a": 3.161, "b": 10.286, "c": 10.602}, "sites": [["Ti", "4a", 0, 0, 0], ["Ti", "4c", 0, 0.432, 0.25], ["Ti", "8f", 0, 0.2639, 0.6098], ["C", "8f", 0, 0.3643, 0.063], ["S", "4c", 0, 0.1079, 0.25]], "relaxed_in": "r²SCAN", "starting_structure": "a calculated one from the Alexandria database"}, "ground_state": {"method": "r²SCAN", "program": "dft", "energy_above_hull_meV_per_atom": 47, "magnetic_order": "none"}, "notes_on_the_results": {"notes": ["The free electrons' plasma energy is 2.74 eV (3.4 along a, 2.4 along b and 2.2 along c). The plasmon is given for light polarised along a, where the crystal conducts best. That polarisation's ε₁ first rises through zero at 2.19 eV, but with an ε₂ of 14 that is too damped to count as a plasmon. The lowest zero that is sharp, or has little loss, is the plasmon at 21.10 eV.", "For light polarised along a, the ε₂ of the transitions between bands is already over 1 at 0.3 eV, the lowest energy that is looked at, so no onset is given. A clear window, in which it stays under 1 just above the plasmon, is looked for only where the plasmon lies under 5 eV.", "At 633 nm, by axis, ε is −0.89 + 16i along a, −0.01 + 18i along b and 0.19 + 19i along c.", "The absorption of a small sphere of it in water has no strong, clear peak between 0.5 and 5 eV, but rises to 45 μm² per μm³ by 5 eV. The sphere's plasmon needs ε₁ near −3.5 and a small ε₂.", "From 0.35 eV to 2.19 eV, ε₁ is negative for one polarisation and positive for another, and that is the widest of several such stretches. But to count as hyperbolic it has to be larger in size than ε₂ in both, and no such range is 0.05 eV wide. Within that stretch it comes nearest at 0.79 eV, where ε is −7.7 + 52i along a, −11 + 57i along b and 9.6 + 50i along c."]}, "run_times": {"this_property": ["r²SCAN single point with independent-particle optics (14 atoms, 384 k-points, 192-point k-mesh for the optics, 160 bands, k·p interpolation between the k-points): 2.6 min on 4 vCPUs (AMD EPYC)."]}}